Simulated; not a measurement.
{"material": "Pt₈Al₂₁ with Sn on 13 of 42 Al sites", "family": "alloyed compounds of solder joints and wire bonds", "design": {"compound": "Pt8Al21", "pad_additive": "none", "pad_percent": 40, "solder_additive": "Sn", "solder_percent": 30}, "formula": "Pt16Al29Sn13", "started_from": "a structure of the plain compound from a list of calculated crystals, which a learned potential may have relaxed", "space_group_of_that_start": "I4_1/a", "method": "r²SCAN, at 0 K, with the cell and atoms relaxed and without spin–orbit coupling", "check_against_measurements": {"summary": "For plain compounds the change of volume passed its check against diffraction, where differences between two missed by 1.6 percentage points (root mean square, 106 crystals), or 2.1 for those of Fe and Co (19). So did an additive's effect on it in alloys without Fe or Co, missing by 0.8 in 10 series. The heat was compared with calorimetry on 52 crystals, and on 11 additions, whose effects it missed by 3.7 kJ for each mole of atoms, against a bar of 2.5, and the energy above rivals is unchecked.", "properties": {"change of volume": {"bar": "missed, with an error in an additive's effect of 1.01 percentage points in alloys with Fe or Co, the only ones that missed, against a bar of 1 and 1.7 for predicting no change", "least_change_taken_as_resolved": "2.2 percentage points"}, "heat of reaction": {"bar": "missed, with an error in a change of 11 kJ for each mole of atoms, against a bar of 8 and 27 for predicting no change", "least_change_taken_as_resolved": "11.1 kJ/mol of atoms"}}}, "warnings": "The compound is in the lowest of the ordered structures that were tried, which isn't always the one that is known, and it may form only when hot or under pressure. Most measured compounds of Cu, Ni, Fe and Co give out more heat than is calculated, so a positive heat needn't mean that one doesn't form. The rivals are the elements and a list of binary compounds, calculated in the same way, with no solid solutions or ternary compounds. Phonons aren't tested.", "volume_change_on_forming_from_the_solid_elements_percent": 1.32, "heat_of_formation_kJ_per_mole_of_atoms": -57.0, "energy_above_its_rivals_kJ_per_mole_of_atoms": 18.23, "rivals_lowest_mixture_by_shares_of_the_atoms": {"Sn": 0.224, "Pt2Al3": 0.259, "PtAl2": 0.517}, "largest_move_of_an_atom_on_relaxing_angstrom": 1.32, "largest_strain_of_the_cells_shape_percent": 9.8, "passes_the_test_of_stability": false, "test_of_stability": "On relaxing, no atom moves by over 0.6 Å and the cell's shape strains by at most 12%. The crystal also lies at most 5 kJ for each mole of atoms above its rivals, or, if the compound without additives already lies above its own rivals, at most 5 kJ more than that.", "volume_cubic_angstrom_per_atom": 18.595, "density_g_per_cm3": 8.387, "structure_before_relaxing": {"cell_angstrom": [[11.224, 0.0, 0.0], [-5.5414, 9.7607, 0.0], [-2.8413, -4.8803, 9.6998]], "symbols": ["Al", "Sn", "Al", "Al", "Sn", "Al", "Al", "Al", "Al", "Sn", "Sn", "Al", "Al", "Al", "Al", "Al", "Al", "Sn", "Al", "Sn", "Al", "Al", "Al", "Sn", "Al", "Al", "Al", "Sn", "Al", "Al", "Al", "Al", "Al", "Sn", "Al", "Sn", "Sn", "Al", "Sn", "Al", "Al", "Sn", "Pt", "Pt", "Pt", "Pt", "Pt", "Pt", "Pt", "Pt", "Pt", "Pt", "Pt", "Pt", "Pt", "Pt", "Pt", "Pt"], "fractional_positions": [[0.5, 0.5, 0.0], [0.25, 0.75, 0.5], [0.04709, 0.18975, 0.03484], [0.76226, 0.29709, 0.35734], [0.93975, 0.40492, 0.64266], [0.15492, 0.01226, 0.96516], [0.70291, 0.06025, 0.46516], [0.98774, 0.95291, 0.14266], [0.81025, 0.84508, 0.85734], [0.59508, 0.23774, 0.53484], [0.3025, 0.13729, 0.33762], [0.71488, 0.5525, 0.66521], [0.88729, 0.04967, 0.33479], [0.79967, 0.96488, 0.66239], [0.4475, 0.11271, 0.16238], [0.03512, 0.6975, 0.83479], [0.86271, 0.20033, 0.16521], [0.95033, 0.28512, 0.83762], [0.25749, 0.26498, 0.56954], [0.43795, 0.50749, 0.49252], [0.01498, 0.94543, 0.50748], [0.69543, 0.68795, 0.43046], [0.49251, 0.98502, 0.93046], [0.31205, 0.74251, 0.00748], [0.73502, 0.30457, 0.99252], [0.05457, 0.56205, 0.06954], [0.26307, 0.49053, 0.79082], [0.22225, 0.51307, 0.27255], [0.24053, 0.9497, 0.72745], [0.6997, 0.47225, 0.20918], [0.48693, 0.75947, 0.70918], [0.52775, 0.73693, 0.22745], [0.50947, 0.3003, 0.77255], [0.0503, 0.77775, 0.29082], [0.17991, 0.2004, 0.83276], [0.09715, 0.42991, 0.47951], [0.9504, 0.61764, 0.52049], [0.36764, 0.34715, 0.16724], [0.57009, 0.0496, 0.66724], [0.65285, 0.82009, 0.02049], [0.7996, 0.63236, 0.97951], [0.38236, 0.90285, 0.33276], [0.31044, 0.03321, 0.5343], [0.52613, 0.56044, 0.77723], [0.78321, 0.7489, 0.22277], [0.4989, 0.77613, 0.4657], [0.43956, 0.21679, 0.9657], [0.22387, 0.68956, 0.72277], [0.96679, 0.5011, 0.27723], [0.2511, 0.47387, 0.0343], [0.6066, 0.99342, 0.18869], [0.16791, 0.8566, 0.11319], [0.74342, 0.05473, 0.88681], [0.80473, 0.41791, 0.81131], [0.1434, 0.25658, 0.31131], [0.58209, 0.3934, 0.38682], [0.00658, 0.19527, 0.61319], [0.94527, 0.83209, 0.68869]]}, "structure_after_relaxing": {"cell_angstrom": [[11.4041, -0.0516, -0.1653], [-5.6412, 9.1636, -0.1375], [-3.7835, -4.6455, 10.5158]], "symbols": ["Al", "Sn", "Al", "Al", "Sn", "Al", "Al", "Al", "Al", "Sn", "Sn", "Al", "Al", "Al", "Al", "Al", "Al", "Sn", "Al", "Sn", "Al", "Al", "Al", "Sn", "Al", "Al", "Al", "Sn", "Al", "Al", "Al", "Al", "Al", "Sn", "Al", "Sn", "Sn", "Al", "Sn", "Al", "Al", "Sn", "Pt", "Pt", "Pt", "Pt", "Pt", "Pt", "Pt", "Pt", "Pt", "Pt", "Pt", "Pt", "Pt", "Pt", "Pt", "Pt"], "fractional_positions": [[0.48268, 0.4872, -0.03207], [0.28086, 0.7864, 0.59407], [0.0625, 0.19574, 0.06354], [0.77485, 0.3192, 0.31344], [0.9575, 0.39882, 0.59999], [0.14751, 0.00452, 0.99163], [0.73988, 0.04811, 0.43013], [1.009, 0.95491, 0.15158], [0.82355, 0.87953, 0.87303], [0.56917, 0.19852, 0.59409], [0.37068, 0.21698, 0.35445], [0.70829, 0.57741, 0.70905], [0.91068, 0.03373, 0.33213], [0.80137, 0.90867, 0.60199], [0.45381, 0.1093, 0.14714], [0.02407, 0.68227, 0.83627], [0.87315, 0.20695, 0.17016], [0.92293, 0.29403, 0.85426], [0.23955, 0.23753, 0.55994], [0.43774, 0.54295, 0.51942], [0.01721, 0.9293, 0.55857], [0.7069, 0.68846, 0.35597], [0.5016, 0.99622, 0.95705], [0.29472, 0.73168, 0.02982], [0.72317, 0.28951, 0.97636], [0.00044, 0.61051, 0.06681], [0.24105, 0.46057, 0.7801], [0.21985, 0.52303, 0.22408], [0.23054, 0.9466, 0.76878], [0.71497, 0.48233, 0.15791], [0.48335, 0.75543, 0.78696], [0.5281, 0.7213, 0.18737], [0.48453, 0.28204, 0.78244], [0.06056, 0.80084, 0.31858], [0.15542, 0.17311, 0.82627], [0.10115, 0.45902, 0.43113], [0.83048, 0.58941, 0.53655], [0.37111, 0.33082, 0.11197], [0.61142, -0.04134, 0.65976], [0.6858, 0.88104, 0.05418], [0.75331, 0.64357, 0.95351], [0.43634, 0.93445, 0.34683], [0.27003, 0.02405, 0.57798], [0.47993, 0.51729, 0.7539], [0.76096, 0.74279, 0.16787], [0.53901, 0.76015, 0.40932], [0.44345, 0.21365, 0.96344], [0.24372, 0.7143, 0.79281], [0.94563, 0.48089, 0.21381], [0.24721, 0.43842, -0.00238], [0.6246, 1.01326, 0.1971], [0.20878, 0.90602, 0.15683], [0.74771, 0.05286, 0.93236], [0.78925, 0.45072, 0.84059], [0.13101, 0.24174, 0.31054], [0.59891, 0.39606, 0.2969], [0.01299, 0.16648, 0.59891], [0.96376, 0.86029, 0.75366]]}, "additives_sites": "One ordered arrangement, the lowest that the learned potential PET-MAD found on relaxing candidates. It also gave the starting volume.", "unused_percentage": "Where the design's additive is \"none\", nothing is added, and the percentage beside it has no effect.", "run_times": ["search of arrangements with the learned potential PET-MAD (58 atoms): 2,467 s on 16 vCPUs (AMD EPYC).", "r²SCAN relaxation of the cell (58 atoms): 4,837 s on 16 vCPUs (Intel Xeon).", "r²SCAN relaxation of the cell (58 atoms): 3,132 s on 60 vCPUs (AMD EPYC).", "r²SCAN bands in the DFT code (58 atoms): 227 s on 60 vCPUs (Intel Xeon)."]}